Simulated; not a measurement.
{"formula": "AgCr2S4", "space_group": "C2/m", "property": "magnetic ground state among collinear orders", "method": {"name": "r²SCAN", "program": "dft", "known_error": "On metals of V to Ni other than oxides and halides in our tests, it told rightly whether a magnet has a net moment or is an antiferromagnet in 82 of 96, made strong magnets' net moments 14% too large on average, and gave moments to 13 of 22 that have no magnetic order. Its competing phases and elements may have used any of our builds. Put on one zero, their energies agreed within 0.13 meV per atom in nine of ten, but about one magnetic run in fifty ended in another state."}, "notes": ["The moments are spins alone, and a site's is that within a sphere whose radius is about 0.4 of its atom's shortest bond.", "A label such as S1 counts that element's sites, in the structure's order.", "The polarisation is averaged over about 0.1 eV.", "Moments that are too large can reverse the polarisation's sign, as they do in iron.", "In our tests r²SCAN made most magnetic metals' net moments too large, a few by over half. A weak moment can be several times too large, and even a large one may not be real.", "Without a U, r²SCAN can turn an insulating sulfide or selenide with moments into a metal, as r²SCAN did GaV₄S₈ in our tests, though most such metals had no gap in HSE06 either."], "caution": "Some of these results are doubtful; see the notes after them.", "structure": {"cell": {"a": 13.773, "b": 3.492, "c": 5.97, "beta": 116.23}, "sites": [["Ag", "2a", 0, 0, 0], ["Cr", "4i", 0.2584, 0, 0.2721], ["S", "4i", 0.1376, 0, 0.4668], ["S", "4i", 0.3503, 0, 0.014]], "relaxed_in": "r²SCAN", "starting_structure": "a calculated one from the Alexandria database"}, "values": {"magnetic_order": "ferromagnetic", "kind_of_order_is_decided_in_this_method": true, "net_moment_μB_per_formula_unit": 5.08, "magnetisation_T": 0.46, "site_moments_μB": {"Ag": -0.1, "Cr": 2.64, "S1": -0.15, "S2": -0.16}, "spin_polarisation_at_fermi_level_percent": 70, "list_of_orders": [{"order": "parallel spins", "energy_meV_per_magnetic_atom": 0}, {"order": "spins opposed in none of the Cr–Cr pairs at 3.33 Å, none at 3.60 Å and 1/3 at 5.97 Å", "energy_meV_per_magnetic_atom": 13.2}, {"order": "spins opposed in all of the Cr–Cr pairs at 3.33 Å, none at 3.60 Å and 2/3 at 5.97 Å", "energy_meV_per_magnetic_atom": 25}, {"order": "spins opposed in all of the Cr–Cr pairs at 3.33 Å, none at 3.60 Å and all at 5.97 Å", "energy_meV_per_magnetic_atom": 29}]}, "ground_state": {"method": "r²SCAN", "program": "dft", "energy_above_hull_meV_per_atom": 47}, "notes_on_the_results": {"notes": ["By their coarse meshes of k-points, the list's energies can be several meV off.", "In a separate calculation of its elastic constants at 0 K, a strain lowered the structure's energy, so it came out mechanically unstable. These values are for it undistorted.", "Another structure of this formula, one from the Materials Project in space group Fd-3m, lies 42 meV per atom below the crystal.", "This is the lowest state found from 13 collinear starts. The list's distances and energies, per Cr, are from rougher runs with fewer k-points, on the structure relaxed from parallel spins. With the two compared states relaxed and with the full k-points, the best other state lies 10.4 meV per Cr higher. The list leaves out further states, from +53 up.", "It isn't a half-metal: the minority spin has a gap of 1.30 eV, but the Fermi level lies 0.26 eV below it."]}}